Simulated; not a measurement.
{"material": "PdCu₃ on 4H-SiC(0001)", "family": "contacts to silicon carbide", "design": {"semiconductor": "4H-SiC", "face": "(0001)", "contact": "PdCu3"}, "name": "PdCu₃ on 4H-SiC(0001)", "semiconductor": "4H-SiC", "semiconductor_face": "(0001)", "contact": "PdCu3", "contact_structure": "relaxed from COD 5910109", "contact_space_group": "Pm-3m", "spin": "none, so any magnetic order is left out", "terminating_element": null, "segregated_element": null, "method": "Periodic cells of alternating semiconductor and contact, each with two interfaces and its own orientation of the contact, which takes the strain. The learned potential PET-MAD chose each cell's endings and arrangement. Our DFT code then relaxed all but the semiconductor's middle in r²SCAN (PAW, 480 eV). A barrier joins r²SCAN's Fermi level to the bulk's HSE06 band edges through the electrostatic potential in that middle, with spin–orbit coupling in the valence edge. It is the named face's, and the interface energy is the mean of that face's and the opposite one's. The interface energy is against the bulk semiconductor and the strained contact, whose strain energy is the learned potential's, at the chemical potentials given, which are in the middle of any range that is left free, and against the pure element for any added atoms. That with no reservoir has each cell at the potentials that favour it least, of those that the two crystals allow. A relaxation has settled once its forces are under 0.12 eV/Å and the next step promises under 0.03 eV, or once they are under 0.35 eV/Å and two steps have gained under 0.03 eV.", "check_against_measurements": {"summary": "This method failed its comparison with measurements on such contacts. Against 8 published barriers of cleanly laid or reacted contacts on bare 6H-SiC, it was 0.39 eV off (root mean square), and 0.18 eV too high on average. Seven more, on oxygen-covered 3C-SiC, were 0.71 eV too low. Over all 15, the difference between two contacts was 0.51 eV off, which is worse than the 0.41 eV of predicting none, and had the right sign in only 12 of 23 pairs that differ by 0.2 eV or more. Most compounds, and interface energies, are unchecked. The calculated gaps are 0.11 to 0.14 eV under the measured ones in Hara's thesis (Kyoto University). So these values are this method's, and aren't known to be a real contact's.", "properties": {}}, "notes": ["on this polar face the barrier is rough, as the potential's slope in the semiconductor's middle is followed in a straight line to the face", "every interface is clean and at 0 K; the search lets the outer 3 to 4 Å of each crystal mix, which for a reactive metal can take up most or all of the contact, as that may be only 11 Å thick", "the search is short and can miss the lowest arrangement, and the barriers have no image lowering or band bending", "the k-mesh is shifted to leave out the zone's centre, so states at a band's very edge aren't sampled; a negative barrier means that the Fermi level lies in the band, and its size is rough", "VASP supplied the band edges' small steps from the k-mesh to the true extrema, and the spin–orbit shift", "the search could add or remove outer atoms, so the element that meets the contact needn't be the one that usually ends this face"], "electron_barrier_eV": 1.59, "hole_barrier_eV": 1.54, "hse06_band_gap_eV": 3.14, "interface_energy_J_per_m2": 1.27, "interface_energy_with_no_reservoir_J_per_m2": 1.74, "values_are": "means over the cells", "cells_without_a_result": 0, "barrier_standard_error_eV": 0.19, "barrier_standard_error_is": "from the 0.27 eV by which such a contact's cells usually scatter", "chemical_potentials_against_the_elements_eV": {"Si": -0.36, "C": -0.36, "Pd": -0.2, "Cu": -0.07}, "cells": [{"contact_face": "(111)", "contact_strains_percent": [2.6, 2.6], "area_angstrom2": 24.6, "formula": "C24Cu19Pd7Si28", "electron_barrier_eV": 1.66, "hole_barrier_eV": 1.47, "interface_energy_J_per_m2": 1.21, "rough_electron_barrier_at_the_opposite_face_eV": 1.26, "k_mesh": [6, 6, 1], "largest_force_eV_per_angstrom": 0.056, "relaxation_settled": true, "thickest_mixed_layer_angstrom": 0.1, "contact_atoms": 26, "contact_atoms_over_3.6_angstrom_from_the_semiconductors": 16, "structure_from_the_learned_potential": {"lattice_angstrom": [[0.0, 5.327, 0.0], [-4.614, -2.664, 0.0], [-0.805, -0.754, 36.385]], "species": ["Cu", "Cu", "Cu", "Pd", "Cu", "Pd", "Cu", "Si", "Si", "Si", "C", "C", "C", "Si", "Si", "Si", "C", "C", "C", "Si", "Si", "Si", "C", "C", "C", "Si", "Si", "Si", "C", "C", "C", "Si", "Si", "Si", "C", "C", "C", "Si", "Si", "Si", "C", "C", "C", "Si", "Si", "Si", "C", "C", "C", "Si", "Si", "Si", "C", "C", "C", "Si", "Si", "Si", "Cu", "Pd", "Cu", "Si", "Pd", "Cu", "Cu", "Cu", "Cu", "Cu", "Cu", "Pd", "Cu", "Cu", "Cu", "Pd", "Cu", "Cu", "Cu", "Pd"], "cartesian_positions_angstrom": [[-2.516, 2.238, -13.367], [-2.3, -0.473, -13.352], [-0.089, 3.675, -13.321], [-0.129, 1.093, -13.258], [-3.463, -0.143, -11.245], [-1.532, 3.077, -11.209], [-4.254, 2.423, -11.206], [-0.294, 1.56, -9.759], [-2.772, 1.58, -9.735], [-1.554, -0.514, -9.73], [-4.622, -0.897, -7.884], [-3.066, 1.768, -7.871], [-1.54, -0.873, -7.87], [-4.615, 0.885, -7.27], [-3.076, 3.551, -7.266], [-1.536, 0.889, -7.201], [-1.537, 0.889, -5.327], [-3.076, -1.776, -5.365], [-4.614, 0.886, -5.367], [-4.61, -0.887, -4.721], [-1.537, 4.435, -4.723], [-3.08, 1.777, -4.722], [-4.614, -0.888, -2.836], [-1.538, 4.44, -2.836], [-3.076, 1.776, -2.836], [-3.076, 0.0, -2.205], [0.0, 0.0, -2.205], [-1.538, 2.664, -2.205], [-3.076, 0.0, -0.312], [0.0, 0.0, -0.312], [-1.538, 2.664, -0.312], [-4.614, -0.888, 0.312], [-1.538, 4.44, 0.312], [-3.076, 1.776, 0.312], [-4.614, -0.888, 2.199], [-1.538, 4.44, 2.199], [-3.076, 1.776, 2.199], [-1.538, 0.888, 2.83], [-3.076, -1.776, 2.83], [-4.614, 0.888, 2.83], [-1.536, 0.89, 4.726], [-3.076, -1.775, 4.725], [-4.613, 0.889, 4.726], [-4.611, -0.886, 5.353], [-1.539, 4.442, 5.348], [-3.076, 1.776, 5.349], [-1.541, 4.443, 7.238], [-3.076, 1.775, 7.239], [-4.608, -0.886, 7.246], [-4.616, 2.658, 7.869], [-1.539, 2.668, 7.857], [-3.07, 0.007, 7.884], [-1.539, 2.666, 9.742], [-4.624, 2.654, 9.765], [-3.072, 0.011, 9.808], [-4.624, -0.891, 10.372], [-3.075, 1.809, 10.437], [-1.539, 4.416, 10.464], [-2.319, 0.278, 12.598], [-2.497, 2.92, 12.575], [-0.189, 4.291, 12.63], [-0.14, 1.565, 12.744], [-3.992, 0.183, 14.653], [-1.7, 1.544, 14.727], [-4.014, 2.854, 14.741], [-1.699, 4.183, 14.754], [-0.915, 2.865, 16.807], [-3.245, -1.118, 16.813], [-3.234, 1.536, 16.793], [-0.935, 0.197, 16.821], [-2.469, 0.209, 18.892], [-0.15, 4.189, 18.894], [-0.17, 1.527, 18.892], [-2.469, 2.879, 18.898], [-4.027, 2.854, 20.983], [-1.718, 1.556, 20.98], [-1.657, 4.232, 20.983], [-3.998, 0.161, 20.971]]}, "structure_relaxed_in_r2scan": {"lattice_angstrom": [[0.0, 5.327, 0.0], [-4.614, -2.664, 0.0], [-0.79, -0.76, 36.335]], "species": ["Cu", "Cu", "Cu", "Pd", "Cu", "Pd", "Cu", "Si", "Si", "Si", "C", "C", "C", "Si", "Si", "Si", "C", "C", "C", "Si", "Si", "Si", "C", "C", "C", "Si", "Si", "Si", "C", "C", "C", "Si", "Si", "Si", "C", "C", "C", "Si", "Si", "Si", "C", "C", "C", "Si", "Si", "Si", "C", "C", "C", "Si", "Si", "Si", "C", "C", "C", "Si", "Si", "Si", "Cu", "Pd", "Cu", "Si", "Pd", "Cu", "Cu", "Cu", "Cu", "Cu", "Cu", "Pd", "Cu", "Cu", "Cu", "Pd", "Cu", "Cu", "Cu", "Pd"], "cartesian_positions_angstrom": [[-2.53, 2.248, -13.351], [-2.293, -0.472, -13.335], [-0.098, 3.689, -13.31], [-0.145, 1.108, -13.236], [-3.471, -0.153, -11.24], [-1.53, 3.078, -11.198], [-4.243, 2.421, -11.197], [-0.312, 1.56, -9.754], [-2.76, 1.582, -9.731], [-1.548, -0.51, -9.726], [-4.624, -0.898, -7.884], [-3.063, 1.765, -7.871], [-1.54, -0.868, -7.867], [-4.615, 0.886, -7.277], [-3.076, 3.551, -7.273], [-1.536, 0.889, -7.192], [-1.536, 0.888, -5.321], [-3.076, -1.777, -5.365], [-4.612, 0.885, -5.367], [-4.608, -0.886, -4.724], [-1.537, 4.432, -4.726], [-3.08, 1.777, -4.725], [-4.614, -0.888, -2.836], [-1.538, 4.44, -2.836], [-3.076, 1.776, -2.836], [-3.076, 0.0, -2.205], [0.0, 0.0, -2.205], [-1.538, 2.664, -2.205], [-3.076, 0.0, -0.312], [0.0, 0.0, -0.312], [-1.538, 2.664, -0.312], [-4.614, -0.888, 0.312], [-1.538, 4.44, 0.312], [-3.076, 1.776, 0.312], [-4.614, -0.888, 2.199], [-1.538, 4.44, 2.199], [-3.076, 1.776, 2.199], [-1.538, 0.888, 2.83], [-3.076, -1.776, 2.83], [-4.614, 0.888, 2.83], [-1.537, 0.891, 4.723], [-3.075, -1.775, 4.722], [-4.614, 0.89, 4.723], [-4.61, -0.886, 5.35], [-1.54, 4.444, 5.349], [-3.076, 1.777, 5.35], [-1.54, 4.447, 7.235], [-3.074, 1.779, 7.236], [-4.606, -0.884, 7.239], [-4.615, 2.662, 7.87], [-1.536, 2.671, 7.858], [-3.069, 0.01, 7.885], [-1.529, 2.671, 9.736], [-4.617, 2.665, 9.759], [-3.069, 0.018, 9.808], [-4.621, -0.886, 10.378], [-3.068, 1.819, 10.438], [-1.531, 4.425, 10.459], [-2.295, 0.268, 12.633], [-2.516, 2.915, 12.604], [-0.206, 4.28, 12.641], [-0.133, 1.568, 12.743], [-4.017, 0.163, 14.641], [-1.711, 1.527, 14.746], [-4.018, 2.837, 14.761], [-1.714, 4.166, 14.772], [-0.919, 2.852, 16.813], [-3.255, -1.123, 16.813], [-3.242, 1.517, 16.795], [-0.943, 0.18, 16.821], [-2.47, 0.211, 18.888], [-0.146, 4.179, 18.886], [-0.178, 1.518, 18.885], [-2.474, 2.886, 18.89], [-4.031, 2.853, 20.972], [-1.726, 1.569, 20.964], [-1.644, 4.239, 20.963], [-3.994, 0.154, 20.951]]}}, {"contact_face": "(100)", "contact_strains_percent": [2.6, -1.3], "area_angstrom2": 41.0, "formula": "C40Cu38Pd15Si45", "electron_barrier_eV": 1.52, "hole_barrier_eV": 1.62, "interface_energy_J_per_m2": 1.33, "rough_electron_barrier_at_the_opposite_face_eV": 1.1, "k_mesh": [6, 4, 1], "largest_force_eV_per_angstrom": 0.077, "relaxation_settled": true, "thickest_mixed_layer_angstrom": 0.0, "contact_atoms": 53, "contact_atoms_over_3.6_angstrom_from_the_semiconductors": 38, "structure_from_the_learned_potential": {"lattice_angstrom": [[0.0, 5.327, 0.0], [-7.689, -2.664, 0.0], [-0.521, -0.381, 38.382]], "species": ["Cu", "Cu", "Cu", "Cu", "Cu", "Cu", "Cu", "Cu", "Pd", "Pd", "Pd", "Si", "Si", "Si", "Si", "Si", "C", "C", "C", "C", "C", "Si", "Si", "Si", "Si", "Si", "C", "C", "C", "C", "C", "Si", "Si", "Si", "Si", "Si", "C", "C", "C", "C", "C", "Si", "Si", "Si", "Si", "Si", "C", "C", "C", "C", "C", "Si", "Si", "Si", "Si", "Si", "C", "C", "C", "C", "C", "Si", "Si", "Si", "Si", "Si", "C", "C", "C", "C", "C", "Si", "Si", "Si", "Si", "Si", "C", "C", "C", "C", "C", "Si", "Si", "Si", "Si", "Si", "C", "C", "C", "C", "C", "Si", "Si", "Si", "Si", "Si", "Pd", "Pd", "Pd", "Cu", "Cu", "Cu", "Cu", "Cu", "Cu", "Cu", "Cu", "Cu", "Cu", "Cu", "Cu", "Pd", "Pd", "Pd", "Cu", "Cu", "Cu", "Cu", "Cu", "Cu", "Cu", "Cu", "Cu", "Pd", "Pd", "Pd", "Cu", "Cu", "Cu", "Cu", "Cu", "Cu", "Cu", "Cu", "Cu", "Pd", "Pd", "Pd"], "cartesian_positions_angstrom": [[-2.811, -0.633, -13.199], [-0.266, 4.691, -13.191], [-2.805, 1.965, -13.131], [-0.276, 1.967, -13.126], [-5.398, 2.051, -13.077], [-5.366, -0.614, -13.077], [-6.584, -1.909, -11.295], [-4.193, 0.757, -11.289], [-1.543, 0.459, -11.205], [-3.72, 3.436, -11.161], [-7.026, 0.765, -11.157], [-1.538, 3.961, -9.811], [-5.117, -0.716, -9.744], [-5.649, 1.961, -9.742], [-0.271, 1.83, -9.708], [-2.814, 1.827, -9.707], [-1.539, 4.406, -7.923], [-4.672, -0.852, -7.884], [-6.093, 1.813, -7.883], [-0.012, 1.755, -7.848], [-3.065, 1.754, -7.846], [-3.093, 3.554, -7.277], [-7.672, 0.892, -7.278], [-1.538, 0.851, -7.238], [-6.162, -1.767, -7.213], [-4.604, 0.895, -7.212], [-1.538, 0.876, -5.351], [-6.154, -1.776, -5.337], [-7.681, 0.891, -5.373], [-3.084, 3.556, -5.373], [-4.611, 0.888, -5.337], [-7.692, -0.887, -4.722], [-4.614, -0.888, -4.715], [-6.152, 1.775, -4.715], [-1.538, 4.433, -4.727], [-3.074, 1.777, -4.722], [-7.69, -0.888, -2.836], [-4.614, -0.888, -2.836], [-6.152, 1.776, -2.836], [-1.538, 4.44, -2.836], [-3.076, 1.776, -2.836], [-6.152, 0.0, -2.205], [-3.076, 0.0, -2.205], [-4.614, 2.664, -2.205], [0.0, 0.0, -2.205], [-1.538, 2.664, -2.205], [-6.152, 0.0, -0.312], [-3.076, 0.0, -0.312], [-4.614, 2.664, -0.312], [0.0, 0.0, -0.312], [-1.538, 2.664, -0.312], [-7.69, -0.888, 0.312], [-4.614, -0.888, 0.312], [-6.152, 1.776, 0.312], [-1.538, 4.44, 0.312], [-3.076, 1.776, 0.312], [-7.69, -0.888, 2.199], [-4.614, -0.888, 2.199], [-6.152, 1.776, 2.199], [-1.538, 4.44, 2.199], [-3.076, 1.776, 2.199], [-1.538, 0.888, 2.83], [-6.152, -1.776, 2.83], [-7.69, 0.888, 2.83], [-3.076, 3.552, 2.83], [-4.614, 0.888, 2.83], [-1.538, 0.888, 4.728], [-6.152, -1.774, 4.727], [-7.689, 0.888, 4.728], [-3.074, 3.553, 4.727], [-4.613, 0.89, 4.728], [-7.691, -0.888, 5.352], [-4.613, -0.889, 5.347], [-6.152, 1.778, 5.349], [-1.536, 4.44, 5.352], [-3.075, 1.778, 5.349], [-4.613, -0.893, 7.237], [-6.152, 1.779, 7.242], [-3.075, 1.779, 7.242], [-0.003, 1.78, 7.247], [-1.534, 4.444, 7.247], [-6.147, 0.002, 7.858], [-3.078, 0.002, 7.858], [-4.614, 2.658, 7.869], [-7.685, 2.67, 7.877], [-1.542, 2.67, 7.877], [-6.143, 0.001, 9.756], [-3.085, 0.0, 9.756], [-4.616, 2.644, 9.778], [-1.545, 2.678, 9.793], [-7.685, -2.648, 9.794], [-4.614, -0.896, 10.402], [-7.685, -0.855, 10.437], [-1.542, 4.471, 10.438], [-3.066, 1.762, 10.464], [-6.164, 1.762, 10.465], [-4.617, 2.836, 12.368], [-2.095, 0.345, 12.486], [-7.149, 0.347, 12.489], [-7.206, -2.314, 12.521], [-2.035, 3.01, 12.526], [-4.624, 0.175, 12.624], [-0.775, 1.658, 14.321], [-0.779, 4.324, 14.322], [-5.903, -1.089, 14.332], [-3.341, -1.088, 14.333], [-3.35, 1.645, 14.345], [-5.893, 1.648, 14.344], [-7.19, -2.363, 16.163], [-4.622, 0.284, 16.144], [-2.053, 2.965, 16.164], [-7.18, 0.3, 16.134], [-4.619, 2.956, 16.179], [-2.063, 0.301, 16.135], [-0.779, 4.294, 17.971], [-5.908, -1.03, 17.974], [-3.338, 1.62, 17.98], [-5.906, 1.623, 17.975], [-3.336, -1.028, 17.979], [-0.78, 1.63, 17.972], [-7.185, -2.367, 19.791], [-4.621, 0.297, 19.795], [-2.059, 2.962, 19.793], [-7.183, 0.298, 19.792], [-4.625, 2.962, 19.79], [-2.055, 0.296, 19.806], [-0.769, 4.284, 21.618], [-5.902, -1.036, 21.618], [-3.351, 1.639, 21.61], [-5.908, 1.63, 21.618], [-3.349, -1.042, 21.617], [-0.768, 1.64, 21.612], [-7.176, -2.358, 23.424], [-4.633, 0.306, 23.42], [-2.059, 2.952, 23.425], [-7.177, 0.291, 23.463], [-4.63, 2.955, 23.46], [-2.057, 0.308, 23.401]]}, "structure_relaxed_in_r2scan": {"lattice_angstrom": [[0.0, 5.327, 0.0], [-7.689, -2.664, 0.0], [-0.522, -0.371, 38.363]], "species": ["Cu", "Cu", "Cu", "Cu", "Cu", "Cu", "Cu", "Cu", "Pd", "Pd", "Pd", "Si", "Si", "Si", "Si", "Si", "C", "C", "C", "C", "C", "Si", "Si", "Si", "Si", "Si", "C", "C", "C", "C", "C", "Si", "Si", "Si", "Si", "Si", "C", "C", "C", "C", "C", "Si", "Si", "Si", "Si", "Si", "C", "C", "C", "C", "C", "Si", "Si", "Si", "Si", "Si", "C", "C", "C", "C", "C", "Si", "Si", "Si", "Si", "Si", "C", "C", "C", "C", "C", "Si", "Si", "Si", "Si", "Si", "C", "C", "C", "C", "C", "Si", "Si", "Si", "Si", "Si", "C", "C", "C", "C", "C", "Si", "Si", "Si", "Si", "Si", "Pd", "Pd", "Pd", "Cu", "Cu", "Cu", "Cu", "Cu", "Cu", "Cu", "Cu", "Cu", "Cu", "Cu", "Cu", "Pd", "Pd", "Pd", "Cu", "Cu", "Cu", "Cu", "Cu", "Cu", "Cu", "Cu", "Cu", "Pd", "Pd", "Pd", "Cu", "Cu", "Cu", "Cu", "Cu", "Cu", "Cu", "Cu", "Cu", "Pd", "Pd", "Pd"], "cartesian_positions_angstrom": [[-2.81, -0.634, -13.189], [-0.261, 4.686, -13.179], [-2.809, 1.964, -13.152], [-0.269, 1.966, -13.148], [-5.402, 2.046, -13.091], [-5.361, -0.623, -13.089], [-6.587, -1.91, -11.307], [-4.186, 0.758, -11.309], [-1.541, 0.472, -11.205], [-3.73, 3.426, -11.166], [-6.999, 0.748, -11.163], [-1.532, 3.974, -9.807], [-5.105, -0.714, -9.746], [-5.652, 1.959, -9.743], [-0.278, 1.855, -9.708], [-2.819, 1.841, -9.706], [-1.54, 4.41, -7.914], [-4.667, -0.853, -7.883], [-6.098, 1.811, -7.883], [-0.016, 1.756, -7.847], [-3.061, 1.756, -7.842], [-3.089, 3.554, -7.274], [-7.678, 0.89, -7.276], [-1.538, 0.855, -7.234], [-6.162, -1.766, -7.219], [-4.605, 0.897, -7.217], [-1.538, 0.878, -5.343], [-6.154, -1.774, -5.335], [-7.682, 0.892, -5.366], [-3.085, 3.556, -5.365], [-4.613, 0.889, -5.334], [-7.691, -0.886, -4.726], [-4.614, -0.887, -4.72], [-6.152, 1.777, -4.72], [-1.538, 4.435, -4.729], [-3.075, 1.777, -4.726], [-7.69, -0.888, -2.836], [-4.614, -0.888, -2.836], [-6.152, 1.776, -2.836], [-1.538, 4.44, -2.836], [-3.076, 1.776, -2.836], [-6.152, 0.0, -2.205], [-3.076, 0.0, -2.205], [-4.614, 2.664, -2.205], [0.0, 0.0, -2.205], [-1.538, 2.664, -2.205], [-6.152, 0.0, -0.312], [-3.076, 0.0, -0.312], [-4.614, 2.664, -0.312], [0.0, 0.0, -0.312], [-1.538, 2.664, -0.312], [-7.69, -0.888, 0.312], [-4.614, -0.888, 0.312], [-6.152, 1.776, 0.312], [-1.538, 4.44, 0.312], [-3.076, 1.776, 0.312], [-7.69, -0.888, 2.199], [-4.614, -0.888, 2.199], [-6.152, 1.776, 2.199], [-1.538, 4.44, 2.199], [-3.076, 1.776, 2.199], [-1.538, 0.888, 2.83], [-6.152, -1.776, 2.83], [-7.69, 0.888, 2.83], [-3.076, 3.552, 2.83], [-4.614, 0.888, 2.83], [-1.539, 0.888, 4.723], [-6.152, -1.775, 4.722], [-7.688, 0.888, 4.723], [-3.074, 3.552, 4.722], [-4.614, 0.888, 4.725], [-7.692, -0.888, 5.352], [-4.613, -0.891, 5.35], [-6.151, 1.778, 5.353], [-1.536, 4.44, 5.352], [-3.076, 1.778, 5.353], [-4.613, -0.896, 7.235], [-6.151, 1.78, 7.242], [-3.078, 1.78, 7.242], [-0.003, 1.778, 7.238], [-1.536, 4.442, 7.238], [-6.15, 0.001, 7.86], [-3.077, 0.001, 7.861], [-4.615, 2.659, 7.888], [-7.688, 2.669, 7.881], [-1.54, 2.668, 7.88], [-6.146, -0.008, 9.739], [-3.084, -0.007, 9.743], [-4.616, 2.646, 9.812], [-1.536, 2.669, 9.778], [-7.694, -2.659, 9.779], [-4.616, -0.869, 10.409], [-7.682, -0.869, 10.443], [-1.547, 4.458, 10.443], [-3.047, 1.75, 10.461], [-6.185, 1.746, 10.464], [-4.615, 2.797, 12.317], [-2.078, 0.366, 12.481], [-7.164, 0.361, 12.481], [-7.192, -2.31, 12.563], [-2.043, 3.021, 12.566], [-4.623, 0.17, 12.618], [-0.774, 1.663, 14.333], [-0.777, 4.324, 14.333], [-5.891, -1.089, 14.331], [-3.35, -1.088, 14.328], [-3.356, 1.645, 14.342], [-5.887, 1.644, 14.341], [-7.188, -2.362, 16.16], [-4.622, 0.284, 16.141], [-2.054, 2.965, 16.159], [-7.175, 0.299, 16.128], [-4.621, 2.954, 16.169], [-2.067, 0.299, 16.125], [-0.777, 4.296, 17.958], [-5.908, -1.033, 17.966], [-3.334, 1.618, 17.967], [-5.904, 1.619, 17.964], [-3.335, -1.03, 17.968], [-0.782, 1.627, 17.958], [-7.184, -2.366, 19.781], [-4.623, 0.295, 19.788], [-2.059, 2.96, 19.782], [-7.185, 0.298, 19.775], [-4.624, 2.956, 19.774], [-2.056, 0.292, 19.792], [-0.768, 4.28, 21.598], [-5.903, -1.033, 21.601], [-3.345, 1.638, 21.596], [-5.904, 1.629, 21.603], [-3.35, -1.048, 21.6], [-0.77, 1.64, 21.597], [-7.179, -2.357, 23.407], [-4.628, 0.309, 23.405], [-2.06, 2.954, 23.417], [-7.175, 0.299, 23.443], [-4.634, 2.962, 23.443], [-2.055, 0.298, 23.384]]}}], "notes_on_the_results": {"notes": ["the search could add or remove atoms at the chemical potentials given, as if from a reservoir, and the interface energy includes what that gained; had the two crystals been their only source, with pure elements left over, the same cells would give 1.74 J/m², or less if those elements reacted in turn"]}, "run_times": ["structure search with the learned potential PET-MAD, 2 runs (78 to 138 atoms): 504 to 1,062 s each on 16 vCPUs (AMD EPYC).", "r²SCAN relaxation in our DFT code, 2 runs (78 to 138 atoms): 237 to 324 s each on 16 vCPUs (AMD EPYC, Intel Xeon).", "r²SCAN single point in our DFT code (78 atoms): 176 s on 16 vCPUs (AMD EPYC).", "r²SCAN single point in our DFT code (138 atoms): 237 s on 16 vCPUs (AMD EPYC)."]}